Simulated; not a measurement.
{"material": "amorphous Si₄₄H₃₅C₂₁ at 1.864 g/cm³", "nominal_atomic_percent": {"C": 21.0, "H": 35.0, "Si": 44.0}, "how_its_cells_were_made": "Learned potentials (NEPs) cooled 6 melts of about 132 atoms (starting temperature 2900 to 3400 K) at 6.3 to 29 K/ps, at the stated density. Of several coolings of each, the amorphous one of lowest energy was annealed by the learned potential PET-MAD. The amorphous ones were 2 from NEP89 and 4 from the NEP fitted to PBEsol. VASP, in r²SCAN+rVV10 without spin, then relaxed each glass's atoms at 0 K. Springs hindered gas molecules from forming while it was hot. The density is an input. So fast a quench leaves far more dangling bonds than a real film has, and the composition may really crystallise or unmix.", "caution": "Some of these results are doubtful; see the notes after them.", "cell": "Number 4 of 6. One cell's values scatter about the glass's.", "atoms_in_the_cell": {"C": 28, "H": 46, "Si": 58}, "structure": {"method": "A learned potential's quench, last relaxed in r²SCAN+rVV10 by our DFT code.", "cubic_cell_side_angstrom": 12.146, "positions_angstrom": {"C": [[5.78, 3.61, 10.11], [3.17, 2.79, 11.36], [0.75, 5.4, 7.39], [1.07, 4.53, 11.57], [6.3, 0.6, 3.44], [5.86, 10.26, 11.41], [7.73, 3.38, 3.23], [5.34, 3.65, 7.08], [8.51, 11.71, 9.97], [8.08, 4.24, 8.12], [4.2, 5.89, 11.31], [5.58, 0.74, 10.97], [2.58, 2.93, 6.32], [6.86, 1.52, 8.49], [8.68, 2.6, 10.81], [3.1, 4.57, 8.94], [4.98, 0.82, 6.13], [9.26, 0.35, 3.37], [3.76, 1.63, 8.73], [5.79, 11.18, 8.46], [6.13, 2.58, 0.94], [9.66, 2.66, 1.2], [5.24, 3.25, 4.28], [7.74, 0.21, 0.75], [0.78, 2.62, 8.96], [5.62, 6.24, 8.54], [7.04, 5.68, 5.6], [7.82, 2.37, 5.75]], "H": [[9.53, 5.98, 4.41], [6.25, 10.31, 5.99], [11.9, 7.24, 3.2], [1.84, 0.44, 10.42], [8.77, 7.99, 1.68], [3.97, 10.36, 6.47], [7.41, 8.04, 11.67], [11.45, 0.58, 7.54], [3.85, 5.5, 3.08], [9.38, 9.4, 8.7], [0.04, 4.54, 2.8], [11.53, 1.95, 3.1], [8.3, 11.56, 7.19], [2.29, 3.44, 1.79], [6.7, 8.97, 1.57], [12.06, 2.39, 5.79], [11.64, 5.75, 1.49], [5.19, 10.5, 2.43], [10.09, 12.04, 5.99], [1.46, 1.37, 4.29], [7.75, 7.82, 9.17], [2.35, 0.2, 6.81], [11.42, 6.76, 11.5], [11.54, 6.9, 9.29], [4.59, 7.1, 5.43], [3.69, 5.29, 5.52], [8.82, 5.3, 1.62], [10.3, 4.35, 3.29], [10.58, 0.66, 11.35], [11.16, 0.3, 1.39], [1.67, 0.44, 2.06], [0.71, 10.21, 5.49], [3.61, 1.11, 3.71], [0.81, 1.97, 0.59], [6.61, 8.38, 7.14], [6.99, 5.93, 10.98], [3.48, 9.75, 0.24], [2.32, 5.03, 3.37], [2.88, 10.69, 2.91], [11.05, 10.69, 9.83], [12.11, 9.9, 11.99], [1.28, 8.18, 7.72], [3.75, 10.01, 9.48], [11.42, 6.89, 5.54], [9.51, 9.36, 11.13], [3.28, 11.74, 0.01]], "Si": [[9.4, 9.06, 2.5], [10.22, 3.46, 11.66], [2.74, 8.47, 0.19], [8.43, 11.27, 2.14], [6.23, 8.65, 0.19], [5.23, 9.75, 9.65], [6.38, 7.95, 8.59], [10.08, 11.33, 4.68], [4.76, 11.68, 12.14], [6.74, 9.16, 4.77], [6.53, 5.06, 7.36], [5.3, 0.7, 9.2], [5.12, 2.51, 11.48], [5.17, 11.2, 6.74], [6.07, 0.77, 1.56], [1.54, 11.16, 2.46], [1.8, 3.08, 0.44], [1.22, 2.6, 5.08], [0.07, 10.47, 4.17], [2.33, 1.75, 9.91], [7.46, 3.05, 9.44], [4.57, 7.03, 0.63], [11.53, 5.55, 8.68], [1.9, 6.97, 7.11], [12.09, 3.75, 10.22], [4.93, 1.39, 4.35], [4.52, 3.38, 8.72], [8.82, 6.49, 5.62], [7.12, 11.72, 11.27], [8.05, 2.06, 0.38], [11.67, 5.47, 0.03], [7.54, 11.95, 8.4], [5.73, 5.44, 10.34], [6.31, 2.03, 6.83], [5.19, 5.91, 2.58], [7.88, 1.56, 3.97], [10.49, 1.32, 2.25], [2.86, 4.64, 10.83], [1.75, 3.87, 7.82], [9.18, 3.06, 6.96], [3.61, 7.55, 10.41], [1.02, 4.58, 3.89], [0.78, 9.46, 1.0], [9.18, 4.05, 2.36], [9.69, 1.07, 10.22], [11.67, 8.65, 2.78], [5.86, 6.9, 4.68], [4.11, 3.88, 5.68], [3.69, 6.3, 8.44], [11.13, 1.77, 8.38], [6.39, 10.85, 3.22], [9.01, 9.01, 4.87], [3.31, 1.33, 6.97], [9.55, 5.27, 7.5], [7.03, 3.88, 4.85], [9.64, 10.21, 9.92], [0.49, 6.03, 5.62], [6.03, 3.67, 2.49]]}}, "density": {"method": "It's an input.", "g_per_cm3": 1.86}, "pressure": {"method": "The static pressure at that density, in r²SCAN+rVV10 by our DFT code.", "known_error": "It was within 1.5 GPa of VASP's in 19 films. It depends on the quench, and isn't a prediction of a deposited film's stress.", "gpa": -1.5}, "thermal_conductivity": {"method": "Calculated by the harmonic theory of Allen and Feldman, in r²SCAN+rVV10 without spin, by our plane-wave PAW DFT code. That relaxed the cell's atoms again at its volume, to 0.003 eV/Å, and found its force constants by perturbation theory, at 500 eV and the k-point (¼, ¼, ¼). They were interpolated to 4×4×4 wavevectors. The long-ranged forces of the Born charges are left out in this cell, where the filled and empty levels at that k-point, which may be a defect's, lie within 0.5 eV, and the levels there are smeared by 0.05 eV. A mode's diffusivity sums its couplings to the others by the heat flux, and we gave that sum's delta function a Gaussian's standard deviation of 1.4 meV, which is four spacings of the lower half of the modes. The modes have Bose–Einstein statistics, and the structure is frozen at every temperature. Anharmonicity, the long free paths of sound waves, any electrons' heat and a film's interfaces are left out.", "known_error": "It failed its check, and can read far too low. For 17 films of silicon nitride, silicon and carbon at room temperature, it gave a median 0.7 of the measured value, and 0.4 to 1.0 for eight in ten. It told them apart no better than one constant does. Hydrogenated silicon came out at a third of the measured value, and a bulk diamond-like carbon at under a tenth. Three carbon films read 0.8 to 1.5 at room temperature, and 0.4 to 0.9 at 100 K.", "at_300_k_w_per_m_k": 0.492, "along_x_y_and_z_at_300_k_w_per_m_k": [0.431, 0.449, 0.596], "by_temperature_w_per_m_k": {"100 K": 0.232, "150 K": 0.331, "200 K": 0.402, "250 K": 0.454, "300 K": 0.492, "400 K": 0.541, "500 K": 0.569, "600 K": 0.586}}, "notes_on_the_results": {"caution": ["Some or all of this glass's cells have partly unmixed, into domains about as wide as a cell. So the values can depend on the cell's size, and needn't be a uniform glass's."], "remarks": ["The cells together hold free molecules, which a real film might lose: 1 C3H8, 3 CH4, 1 H6Si2."]}, "run_times": ["r²SCAN+rVV10 relaxation, perturbation theory and Allen–Feldman sums in our DFT code (132 atoms): 1,558 s on 16 vCPUs (AMD EPYC)."]}